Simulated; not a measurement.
{"formula": "Na2Ga2GeO6", "space_group": "C2/m", "property": "point defect", "of": {"defect": "O vacancy", "site": ["O", "8j", 0.222, 0.1626, 0.6887]}, "method": {"name": "DD-RSH-CAM supercell at one k-point, with the atoms held where r²SCAN left them after a search in PBEsol, and corrected for its size", "program": "VASP 6.6.1, with our DFT code for the band gap and the permittivities, and pydefect 0.10.1 for the correction", "known_error": "Seven anion vacancies' levels were 0.2 eV from measured ones on average."}, "notes": ["The remaining notes are on the crystal's structure and ground state.", "The gap in r²SCAN is typically 20 to 30% too narrow, by our tests."], "caution": "Some of these results are doubtful; see the notes after them.", "values": {"host_band_gap_eV": 7.18, "stable_charges": [2, 1, 0], "further_charges_may_be_stable": true, "transition_levels": [{"charges": "+2/+1", "above_valence_band_eV": 4.6, "below_conduction_band_eV": 2.57}, {"charges": "+1/0", "above_valence_band_eV": 4.8, "below_conduction_band_eV": 2.37}]}, "structure": {"cell": {"a": 5.074, "b": 8.725, "c": 5.719, "beta": 107.57}, "sites": [["Na", "4g", 0, 0.1696, 0], ["Ga", "4h", 0, 0.3344, 0.5], ["Ge", "2c", 0, 0, 0.5], ["O", "4i", 0.254, 0, 0.3145], ["O", "8j", 0.222, 0.1626, 0.6887]], "relaxed_in": "r²SCAN", "starting_structure": "a calculated one from the Alexandria database"}, "ground_state": {"method": "r²SCAN", "program": "our DFT code", "energy_above_hull_meV_per_atom": 12, "magnetic_order": "none"}, "notes_on_the_results": {"notes": ["Charges from +2 to 0 were calculated, in a supercell of 88 atoms whose images lie 10.1 Å apart. There, at one mean-value k-point, away from Γ, VASP relaxed seven defect structures with PBEsol, and then, with r²SCAN, the best at each charge that the defect held. A relaxation stops, often at its first step in the second functional, once it is predicted to gain under 4 meV more in the first or 8 meV in the second, and that gain is counted. One that runs out of steps may have up to 50 meV left. The size correction (after Kumagai and Oba) uses a static permittivity of 5.2 to 11.1 by axis. Of two sites it is on the one that is lowest at a charge of +2, by 0.32 eV in PBEsol. Its other charges were started only there, and on another site its levels may differ.", "VASP then ran DD-RSH-CAM on three of the defect's structures and on the perfect cell, with the atoms held. Those are the states that were stable in r²SCAN or might become so, and the hybrid hasn't tested any other charge. The valence-band top is the perfect cell's highest level, moved by r²SCAN's step from its k-point to the true top, and the gap of 7.2 eV is DD-RSH-CAM's by our DFT code. DD-RSH-CAM's share of exact exchange falls from 100% at short range to 32% at long range, which is the inverse of the crystal's electronic permittivity, and is half way between at 0.3 Å.", "As the Fermi level rises through the gap, the defect's charge goes from +2 to +1, then 0. (+2/+1) lies 4.60 eV above the valence-band top and 2.57 eV below the conduction-band bottom. (+1/0) lies 4.80 eV above the valence-band top and 2.37 eV below the conduction-band bottom. No negative state was found to be stable in the gap.", "Counting from the valence-band top, the study from r²SCAN's energies, in HSE06's gap of 5.2 eV, has (+2/+1) at 2.90 eV; (+1/0) at 3.17 eV. That puts (+2/+1) 2.25 eV and (+1/0) 1.98 eV below HSE06's conduction-band bottom.", "At a charge of +2, its nearest Ge (at first 1.93 Å away) moves about 0.25 Å outwards, and its 2 nearest Ga (at first 1.99 to 2.02 Å away) move about 0.25 Å outwards. At a charge of +1, with one unpaired electron and 60% of the atoms' spin on one Ge and three O, its nearest Ge (at first 1.93 Å away) moves about 0.05 Å outwards, and its 2 nearest Ga (at first 1.99 to 2.02 Å away) move about 0.1 Å outwards. At a charge of 0, its nearest Ge (at first 1.93 Å away) moves about 0.15 Å inwards, and its 2 nearest Ga (at first 1.99 to 2.02 Å away) move about 0.05 Å outwards.", "No run was made at a negative charge, since the search stops where PBEsol shows no level of the defect's own for more electrons, so such a state isn't ruled out.", "The charge +1 is stable by only 0.10 eV, which is within this method's error, so it may not be stable at all. In our tests on nine oxides of Zn, Cd or main-group metals, DD-RSH-CAM's gap was always wider than the measured one, by 0.7 eV on average. So this gap may be too wide, and levels may lie nearer one edge or both than is given."]}, "run_times": {"this_property": ["Our DFT code, r²SCAN DFPT permittivity and Born charges with their ground state (11 atoms, 84 k-points, further k-points of its own for the field's response): 13 s on 16 vCPUs (AMD EPYC).", "Our DFT code, RPA@r²SCAN dielectric matrix at one q-point with its ground state (11 atoms, 5 k-points, 1,083 empty bands, 150 eV screening cutoff): 15 s on 16 vCPUs (AMD EPYC).", "Our DFT code, DD-RSH-CAM single point (11 atoms, 45 k-points): 24 s on 16 vCPUs (AMD EPYC).", "Our DFT code, DD-RSH-CAM's screened stand-in single point with band energies (11 atoms, 45 k-points, bands at 3 k-points): 40 s on 16 vCPUs (AMD EPYC).", "Our DFT code, r²SCAN single point (11 atoms, 84 k-points): 10 s on 4 vCPUs (Intel Xeon).", "Our DFT code, HSE06 single point with band energies (11 atoms, 45 k-points, bands at 3 k-points): 18 s on 16 vCPUs (AMD EPYC).", "Our DFT code, r²SCAN single point with band energies (11 atoms, 180 k-points, bands at 4 k-points): 20 s on 4 vCPUs (Intel Xeon).", "Our DFT code, r²SCAN DFPT Γ-point phonons, permittivity and Born charges with their ground state (11 atoms, 84 k-points, further k-points of its own for the field's response): 32 s on 16 vCPUs (Intel Xeon).", "pydefect, finite-size charge corrections, 9 runs: 2 to 4 s each on 4 vCPUs, summing to 22 s.", "Its runs, timed or not, include those on the perfect crystal, and the semilocal search for the defect's structures."]}}